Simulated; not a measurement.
{"formula": "KNa2FeO3", "space_group": "Pnma", "property": "relaxed structure and formation energy", "method": {"name": "r²SCAN+U (U = 2.5 eV on Fe)", "program": "dft", "known_error": "On oxides and halides with a U in our tests, it missed measured formation enthalpies by 0.03 eV per atom and volumes by 1% on average. Its competing phases and elements may have used any of our builds. Put on one zero, their energies agreed within 0.13 meV per atom in nine of ten, but about one magnetic run in fifty ended in another state."}, "notes": ["A learned potential took the relaxation's first steps, and DFT finished it. No distortion of lower symmetry was looked for, except any that an order of spins or orbitals brings, so the crystal may be unstable against one.", "The hull is built from a list of measured and predicted phases of these elements, in the same method. Most of those were relaxed by a learned potential and then loosely by DFT, which in a few left the potential's cell as it was.", "The energies of the metals with a U, and of O₂, F₂ and Cl₂, each have a shift that is fitted to measured formation enthalpies.", "A label such as O1 counts that element's sites, in the structure's order.", "The formation energy is relative to bcc K, bcc Na, Fe's fitted energy and O₂'s fitted energy.", "Our list of phases has no other structure of this formula, so none was compared.", "In our tests on oxides, the gap in r²SCAN with a U missed measured ones by 0.5 eV on average, and was about as often too wide as too narrow.", "r²SCAN+U can choose the wrong magnetic order, or give one to a crystal that really has none."], "values": {"formation_energy_eV_per_atom": -1.7, "energy_above_hull_meV_per_atom": 0, "band_gap_eV": 3.17, "gap_is_direct": false, "least_direct_gap_eV": 3.24, "density_g_per_cm3": 3.05, "volume_Å3_per_atom": 14.7, "magnetic_order": "antiferromagnetic", "kind_of_order_is_decided_in_this_method": true, "net_moment_μB_per_formula_unit": 0.0, "dimensions_of_bonding": 3, "is_polar": false, "nearest_neighbours_Å": {"Fe–O": 1.86, "Na–O": 2.3, "K–O": 2.72}, "neighbours": {"K": "7 O at 2.72 to 3.28 Å, 2 Na at 3.08 Å and 1 Fe at 3.22 Å [2 more O at 3.81 Å]", "Na": "5 O at 2.30 to 2.77 Å", "Fe": "4 O (2 at 1.86 and 2 at 1.91 Å) [FeO₄ tetrahedron, angles 106 to 121°]", "O1": "2 Fe at 1.91 Å (180° apart), 2 Na at 2.35 Å and 2 K at 2.72 Å", "O2": "1 Fe at 1.86 Å, 4 Na (2 at 2.30 and 2 at 2.55 Å) and 2 K at 2.87 and 3.01 Å", "O3": "1 Fe at 1.86 Å, 4 Na (2 at 2.31 and 2 at 2.77 Å) and 3 K (1 at 2.75 and 2 at 3.28 Å)"}, "shortest_distances_of_other_pairs_Å": {"Na–Fe": 2.99, "Na–Na": 3.0, "Fe–Fe": 3.82, "K–K": 3.82}, "lowest_mixture_of_other_formulas": [{"formula": "Na3FeO3", "space_group": "P2_1/c", "share_of_atoms": 0.5, "formation_energy_eV_per_atom": -1.695, "structure_is_from": "the Materials Project"}, {"formula": "K2NaFeO3", "space_group": "Cmme", "share_of_atoms": 0.5, "formation_energy_eV_per_atom": -1.685, "structure_is_from": "the Materials Project"}], "energy_above_that_mixture_meV_per_atom": -10}, "measured": ["Measured at an unlisted temperature: a = 6.505 Å, b = 6.196 Å and c = 10.206 Å (Mader and Hoppe, Zeitschrift für anorganische und allgemeine Chemie 602, 155, 1991; COD 1534887). The relaxed volume is 0.1% larger. In the measured cell, the relaxed fractional coordinates put every atom within 0.12 Å of its measured place.", "Measured: volume 14.69 Å³/atom (diffraction)."], "structure": {"cell": {"a": 6.525, "b": 6.216, "c": 10.149}, "sites": [["K", "4c", 0.1616, 0.25, 0.4649], ["Na", "8d", 0.0104, 0.0088, 0.7691], ["Fe", "4c", 0.1691, 0.25, 0.0106], ["O", "4a", 0, 0, 0], ["O", "4c", 0.282, 0.25, 0.1785], ["O", "4c", 0.3361, 0.25, 0.8624]], "relaxed_in": "r²SCAN+U (U = 2.5 eV on Fe)", "before_relaxation": {"source": "a measured one from the Crystallography Open Database", "space_group": "Pnma", "cell": {"a": 6.505, "b": 6.196, "c": 10.206}, "sites": [["K", "4c", 0.1617, 0.25, 0.4742], ["Na", "8d", 0.0069, 0.0063, 0.7685], ["Fe", "4c", 0.1693, 0.25, 0.0076], ["O", "4a", 0, 0, 0], ["O", "4c", 0.292, 0.25, 0.1697], ["O", "4c", 0.3302, 0.25, 0.8594]]}}, "notes_on_the_results": {"notes": ["Through its 5 O, Na shares edges with 4 Na and 2 Fe, and corners with 5 Na (Na–O–Na 122 to 180°) and 2 Fe. Through its 4 O, Fe shares edges with 4 Na, and corners with 4 Na and 2 Fe (Fe–O–Fe 180°). That count leaves out K.", "The relaxed crystal is itself among the listed phases, one from the Materials Project, and the Materials Project or the COD lists a sample in its space group.", "Occupations of the d shells' natural orbitals, out of 1 for each spin, with U = 2.5 eV on Fe: Fe, majority 1.00 × 2, 0.99 × 2, 0.98 and minority 0.25, 0.24, 0.21, 0.15, 0.14.", "The band gap is indirect, from the zone-boundary point k = (0, 0.5, 0) to Γ. The least direct gap lies at Γ. Here k is in the reciprocal axes of the conventional cell."]}, "run_times": {"relaxation_and_ground_state": ["The learned potential PET-OMat, first guess at the structure, which DFT may not use (28 atoms): 12 s on 4 vCPUs (AMD EPYC).", "r²SCAN+U single point, 10 runs (spin-polarised): from 14 s (28 atoms, 24 k-points, light settings) to 63 s (28 atoms, 90 k-points) on 4 vCPUs, summing to 6.4 min.", "r²SCAN+U single point, 8 runs (spin-polarised): from 10 s (28 atoms, 24 k-points, light settings) to 33 s (28 atoms, 90 k-points) on 16 vCPUs (AMD EPYC), summing to 2.8 min.", "r²SCAN+U relaxation, 2 runs (28 atoms, 24 k-points, spin-polarised): 22 s (6 steps) and 28 s (5 steps) on 16 vCPUs.", "r²SCAN+U single point (28 atoms, 24 k-points, light settings): 27 s on 4 vCPUs (AMD EPYC).", "r²SCAN+U single point with band energies, 2 runs (28 atoms, 90 k-points, spin-polarised): 46 s (bands at 26 k-points) and 79 s (bands at 57 k-points) on 16 vCPUs (AMD EPYC).", "Together these used 2.0 vCPU-hours."]}}